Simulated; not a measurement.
{"formula": "Eu3U2O10", "space_group": "C2/m", "property": "relaxed structure and formation energy", "method": {"name": "r²SCAN", "program": "dft", "known_error": "On compounds of Pa to Cm in our tests, with or without rVV10, it missed over 50 measured formation enthalpies by 0.07 to 0.08 eV per atom and 147 volumes by 2.2% on average. Its competing phases and elements may have used any of our builds. Put on one zero, their energies agreed within 0.13 meV per atom in nine of ten, but about one magnetic run in fifty ended in another state."}, "notes": ["A learned potential took the relaxation's first steps, and DFT finished it. No distortion of lower symmetry was looked for, except any that an order of spins or orbitals brings, so the crystal may be unstable against one.", "The values with spin–orbit coupling rest on a further run, with no atom moved and the spins started along c. All the others leave it out. With Pa to Cm we haven't tested the coupling's effect on the formation energy against measurement, and it can differ much between functionals and between programs.", "The hull is built from a list of measured and predicted phases of these elements, in the same method. Most of those were relaxed by a learned potential and then loosely by DFT, which in a few left the potential's cell as it was.", "In our tests the cohesive energies of Th to Cm missed by up to 1 eV per atom.", "A label such as Eu1 counts that element's sites, in the structure's order.", "Our list of phases has no other structure of this formula, so none was compared.", "r²SCAN can make the volume of a compound of divalent Eu 5% too small. It also binds trivalent Eu too weakly, by about 0.6 eV for each Eu atom beyond its usual error, in our test against measurement.", "Uranium has no stable isotope, so this crystal is radioactive.", "r²SCAN can choose the wrong magnetic order in a metal."], "caution": "Some of these results are doubtful; see the notes after them.", "values": {"formation_energy_eV_per_atom": -3.444, "energy_above_hull_meV_per_atom": 6, "cohesive_energy_eV_per_atom": 6.5, "band_gap_eV": 0.0, "states_at_fermi_level_per_eV_per_atom": 0.73, "unenhanced_sommerfeld_coefficient_mJ_per_K2_per_mol_of_atoms": 1.72, "density_g_per_cm3": 9.21, "volume_Å3_per_atom": 13.12, "magnetic_order": "ferromagnetic", "kind_of_order_is_decided_in_this_method": true, "net_moment_μB_per_formula_unit": 19.0, "formation_energy_with_spin_orbit_eV_per_atom": -3.483, "band_gap_with_spin_orbit_eV": 0.0, "states_at_fermi_level_with_spin_orbit_per_eV_per_atom": 0.76, "dimensions_of_bonding": 3, "is_polar": false, "nearest_neighbours_Å": {"U–O": 2.11, "Eu–O": 2.37}, "neighbours": {"Eu1": "8 O (4 at 2.41 and 4 at 2.42 Å) [EuO₈ cube]", "Eu2": "8 O at 2.37 to 2.43 Å [EuO₈ cube]", "U": "8 O at 2.11 to 2.43 Å [UO₈ cube]", "O1": "2 U at 2.27 Å and 2 Eu at 2.37 Å", "O2": "2 U at 2.16 and 2.43 Å and 2 Eu at 2.41 Å", "O3": "1 U at 2.11 Å and 3 Eu (2 at 2.42 and 1 at 2.43 Å)"}, "shortest_distances_of_other_pairs_Å": {"Eu–Eu": 3.7, "Eu–U": 3.71, "U–U": 3.84}, "lowest_mixture_of_other_formulas": [{"formula": "Eu2UO6", "space_group": "Immm", "share_of_atoms": 0.6, "formation_energy_eV_per_atom": -3.377, "structure_is_by_analogy": true}, {"formula": "EuUO4", "space_group": "R-3m", "share_of_atoms": 0.4, "formation_energy_eV_per_atom": -3.56, "structure_is_by_analogy": true}], "energy_above_that_mixture_meV_per_atom": 6}, "structure": {"cell": {"a": 11.846, "b": 5.4, "c": 8.38, "beta": 132.75}, "sites": [["Eu", "2a", 0, 0, 0], ["Eu", "4i", 0.3987, 0, 0.5966], ["U", "4i", 0.1953, 0, 0.7936], ["O", "4h", 0, 0.2255, 0.5], ["O", "8j", 0.1087, 0.2468, 0.8922], ["O", "8j", 0.208, 0.2638, 0.2869]], "relaxed_in": "r²SCAN", "before_relaxation": {"source": "a guess, made by putting other elements into another crystal's structure, and relaxing or resizing it with learned potentials", "space_group": "C2/m", "cell": {"a": 11.813, "b": 5.398, "c": 8.365, "beta": 132.45}, "sites": [["Eu", "2a", 0, 0, 0], ["Eu", "4i", 0.3987, 0, 0.5972], ["U", "4i", 0.1949, 0, 0.7935], ["O", "4h", 0, 0.226, 0.5], ["O", "8j", 0.1086, 0.2466, 0.8922], ["O", "8j", 0.208, 0.2631, 0.2873]]}}, "notes_on_the_results": {"notes": ["The states at the Fermi level are averaged over about 0.1 eV. Its bands overlap so little that this average may be what gives it most of them, so they and the Sommerfeld coefficient are only rough.", "In a separate calculation of its elastic constants at 0 K, a strain lowered the structure's energy, so it came out mechanically unstable. These values are for it undistorted.", "Through its 8 O, each Eu shares edges with 6 Eu and 6 U. Through its 8 O, U shares edges with 9 Eu and 3 U.", "The formation energy is relative to distorted bcc Eu (antiferromagnetic in r²SCAN), α-U and O₂ molecules.", "The relaxed crystal is itself among the listed phases, one built by analogy with a form of Nd₃U₂O₁₀.", "Its Eu has a moment of about 6 μB, which marks it as trivalent, or nearly so. The real trivalent ion has no moment in its ground state, since its orbital moment, which is left out here, cancels its spin. r²SCAN also puts its one empty majority-spin 4f level at or just above the Fermi level, which closes any real gap or makes it far too narrow.", "It has no gap, as the valence and conduction bands overlap, by at least 0.05 eV. r²SCAN puts europium's filled 4f states too high, which often closes a gap, and then makes its magnetic order unreliable. In that functional the crystal's electrons nearly fill whole bands, so the real one may well be a semiconductor."]}, "run_times": {"relaxation_and_ground_state": ["The learned potential PET-OMat, first guess at the structure, which DFT may not use (15 atoms): 7 s on 4 vCPUs (Intel Xeon).", "r²SCAN single point (15 atoms, 45 k-points, spin-polarised): 26 s on 4 vCPUs (Intel Xeon).", "r²SCAN single point, 21 runs (spin-polarised): from 13 s (15 atoms, 160 k-points, light settings) to 3.5 min (60 atoms, 160 k-points) on 16 vCPUs (Intel Xeon), summing to 14 min.", "r²SCAN relaxation, 2 runs (spin-polarised, 7 steps): 6.0 min (15 atoms, 240 k-points) and 24 min (60 atoms, 60 k-points) on 16 vCPUs (Intel Xeon).", "r²SCAN single point with band energies, 3 runs (15 atoms, 640 k-points, spin-polarised): from 47 s (bands at 20 k-points) to 84 s (bands at 324 k-points) on 16 vCPUs (Intel Xeon), summing to 3.1 min.", "r²SCAN single point with density of states (15 atoms, 135 k-points, 1,080-point k-mesh for the density of states, spin-polarised): 24 s on 16 vCPUs (Intel Xeon).", "r²SCAN+SOC single point with density of states (15 atoms, 135 k-points, 1,080-point k-mesh for the density of states): 1.7 min on 16 vCPUs (Intel Xeon).", "Together these used 13 vCPU-hours."]}}